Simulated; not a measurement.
{"formula": "BaIr4S8", "space_group": "C2/m", "property": "electronic permittivity and Born charges", "method": {"name": "HSE06 perturbation theory, with the ions held, on the structure from r²SCAN", "program": "dft", "known_error": "In our tests of HSE06 on 19 crystals without moments, the electronic permittivity was typically 2% from the measured one, and at worst 35% too low."}, "notes": ["The indices and the reflectance, at normal incidence, hold well below the gap and above the vibrations, and the polarisability is by Clausius and Mossotti's relation. A single permittivity is a mean over directions, and the single index and the reflectance follow from the mean electronic permittivity. The principal indices are listed lowest first, and the birefringence is their spread.", "Tensors have x along a and y in the plane of a and b, and a Born tensor is that of the atom at its site's listed position, with a row for each direction of the field. An element's sites are numbered in the structure's order.", "The structure's stability wasn't tested in HSE06.", "The values leave out spin–orbit coupling.", "The remaining notes are on the crystal's structure and ground state.", "The gap in r²SCAN is typically 20 to 30% too narrow, by our tests."], "caution": "Some of these results are doubtful; see the notes after them.", "structure": {"cell": {"a": 15.326, "b": 3.638, "c": 11.002, "beta": 128.4}, "sites": [["Ba", "2a", 0, 0, 0], ["Ir", "4i", 0.1324, 0, 0.4658], ["Ir", "4i", 0.3357, 0, 0.1819], ["S", "4i", 0.0477, 0, 0.761], ["S", "4i", 0.2954, 0, 0.9309], ["S", "4i", 0.3341, 0, 0.6493], ["S", "4i", 0.3949, 0, 0.4291]], "relaxed_in": "r²SCAN", "starting_structure": "a calculated one from the Alexandria database"}, "values": {"electronic_permittivity": 10.4, "refractive_index": 3.23, "principal_refractive_indices": [3.085, 3.3, 3.3], "birefringence": 0.215, "reflectance_below_the_gap": 0.278, "electronic_polarisability_Å3_per_formula_unit": 43.5, "electronic_permittivity_tensor": [[10.2, 0, 0.7], [0, 10.9, 0], [0.7, 0, 10.2]], "born_charges_e": [{"site": "Ba", "mean": 3.22, "tensor": [[3.88, 0, -0.4], [0, 2.38, 0], [0.06, 0, 3.41]]}, {"site": "Ir1", "mean": -1.11, "tensor": [[-1.25, 0, 0.16], [0, -0.24, 0], [-0.07, 0, -1.84]]}, {"site": "Ir2", "mean": -0.91, "tensor": [[-1.47, 0, -0.35], [0, -0.27, 0], [-0.07, 0, -0.98]]}, {"site": "S1", "mean": 0.44, "tensor": [[0.09, 0, -0.2], [0, 0.43, 0], [-0.08, 0, 0.81]]}, {"site": "S2", "mean": -0.94, "tensor": [[-0.93, 0, -0.06], [0, -1.06, 0], [-0.3, 0, -0.83]]}, {"site": "S3", "mean": -0.98, "tensor": [[-0.73, 0, 0.17], [0, -1.37, 0], [0, 0, -0.82]]}, {"site": "S4", "mean": 1.88, "tensor": [[2.35, 0, 0.48], [0, 1.32, 0], [0.48, 0, 1.96]]}]}, "ground_state": {"method": "r²SCAN", "program": "dft", "energy_above_hull_meV_per_atom": 0, "magnetic_order": "none"}, "notes_on_the_results": {"notes": ["Those differ slightly, which adds to the error of any difference between the runs, and can by itself fail a check.", "The field's k-mesh was a little too coarse. So HSE06's response is corrected by two thirds of the change that r²SCAN shows from that mesh to a converged one, since HSE06's electronic permittivity changed by about that share in our tests. Uncorrected, the mean electronic permittivity is 10.17.", "Where the gap without exact exchange is narrow or closed, as it is here, HSE06's electronic permittivity can be far off."]}, "run_times": {"this_property": ["HSE06 single point (13 atoms, 40 k-points): 22 s on 16 vCPUs (Intel Xeon).", "HSE06 DFPT permittivity and Born charges with their ground state (13 atoms, 40 k-points): 30 min on 32 vCPUs (Intel Xeon).", "r²SCAN DFPT permittivity and Born charges with their ground state (13 atoms, 40 k-points): 39 s on 16 vCPUs (AMD EPYC).", "r²SCAN DFPT permittivity and Born charges with their ground state (13 atoms, 96 k-points, further k-points of its own for the field's response): 31 s on 16 vCPUs (AMD EPYC).", "Together these used 16 vCPU-hours."]}}